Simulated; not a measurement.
{"formula": "TlGdTe2", "space_group": "R-3m", "property": "electric field gradients and quadrupole couplings", "method": {"name": "r²SCAN+rVV10", "program": "dft", "known_error": "In our tests on 74 crystals, none a known magnet or with a U, 83 quadrupole couplings lay typically 10% from the measured ones, but small ones can be far off, and in four salts with nearly degenerate d orbitals Fe's Mössbauer splittings were mostly 1.6 to 3 times too large."}, "notes": ["The gradients are for atoms at rest. Vzz is the tensor's principal value of largest size. A coupling is the size of eQVzz/h, for the isotope's tabulated quadrupole moment Q (Stone, IAEA, INDC(NDS)-0833, 2021).", "Spin–orbit coupling is left out, which can move the gradients at and beside Tl, Gd and Te. In our tests it moved some heavy elements' by next to nothing, and Bi's in Bi₂Se₃ by over half.", "The gradient at Gd is less sure than the known error says: in our tests on three metals, Gd's was 0.4 to 1.6 times the measured one.", "We haven't compared a gradient at Tl with measurement, so the known error doesn't cover it.", "The gradients are those of the magnetic state, whose order, uneven filling of the orbitals or slight distortion can give a site a gradient or an asymmetry that the structure's symmetry forbids. Where it makes a site's atoms differ, the largest is given. An NQR line leaves out the hyperfine field of that order, which would split it.", "The remaining notes are on the crystal's structure and ground state.", "Without spin–orbit coupling, a narrow gap in r²SCAN+rVV10 of a compound of Sb, Te, Hg or Tl can be too wide as well as too narrow.", "With spin–orbit coupling a gap in r²SCAN+rVV10 is usually too narrow, so it needn't be nearer the real one than the gap without.", "r²SCAN+rVV10 can choose the wrong magnetic order, or give one to a crystal that really has none."], "values": {"sites": {"Tl": {"Vzz_1e21_V_per_m2": -2.98, "asymmetry": 0.01}, "Gd": {"Vzz_1e21_V_per_m2": -0.24, "asymmetry": 0.45, "Vzz_axis": "along c", "isotope": "155Gd", "quadrupole_coupling_size_MHz": 7.36, "highest_NQR_line_MHz": 3.8}, "Te": {"Vzz_1e21_V_per_m2": 3.63, "asymmetry": 0.0}}}, "structure": {"cell": {"a": 4.447, "c": 24.242}, "sites": [["Tl", "3a", 0, 0, 0], ["Gd", "3b", 0, 0, 0.5], ["Te", "6c", 0, 0, 0.2392]], "relaxed_in": "r²SCAN+rVV10", "starting_structure": "a calculated one from the Materials Project"}, "ground_state": {"method": "r²SCAN+rVV10", "program": "dft", "energy_above_hull_meV_per_atom": 0, "magnetic_order": "antiferromagnetic"}, "run_times": {"this_property": ["r²SCAN+rVV10 single point with electric field gradients (8 atoms, 196 k-points, spin-polarised): 25 s on 16 vCPUs (AMD EPYC)."]}}